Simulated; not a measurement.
{"formula": "VCl2F2", "space_group": "P2/c", "property": "relaxed structure and formation energy", "method": {"name": "r²SCAN+U+rVV10 (U = 1 eV on V)", "program": "dft", "known_error": "On oxides and halides with a U in our tests, it missed measured formation enthalpies by 0.03 eV per atom and volumes by 2% on average; but in 131 F-rich crystals, r²SCAN+rVV10, mostly without a U, made every volume smaller than the measured one, by 6% on average. Its competing phases and elements may have used any of our builds. Put on one zero, their energies agreed within 0.13 meV per atom in nine of ten, but about one magnetic run in fifty ended in another state."}, "notes": ["A learned potential took the relaxation's first steps, and DFT finished it. No distortion of lower symmetry was looked for, except any that an order of spins or orbitals brings, so the crystal may be unstable against one.", "The hull is built from a list of measured and predicted phases of these elements, in the same method. Most of those were relaxed by a learned potential and then loosely by DFT, which in a few left the potential's cell as it was.", "The energies of the metals with a U, and of O₂, F₂ and Cl₂, each have a shift that is fitted to measured formation enthalpies.", "In our tests on fluorides of Cr and Co, the method favoured the metal's higher valence by about 0.2 eV per metal atom, which bears on the energy above the hull.", "The formation energy is relative to V's fitted energy, Cl₂'s fitted energy and F₂'s fitted energy.", "Our list of phases has no other structure of this formula, so none was compared.", "In our tests on five chlorides and bromides, the gap in r²SCAN with a U was up to 1.5 eV too narrow. We have tested no fluoride, whose gap may be several eV too narrow.", "r²SCAN+U+rVV10 can choose the wrong magnetic order, or give one to a crystal that really has none.", "A U can give moments to a compound with one d electron that really has none, as it does the metal SrVO₃, and VO₂, whose ions really pair."], "caution": "Some of these results are doubtful; see the notes after them.", "values": {"formation_energy_eV_per_atom": -2.076, "energy_above_hull_meV_per_atom": 33, "band_gap_eV": 0.72, "gap_is_direct": true, "least_direct_gap_eV": 0.72, "density_g_per_cm3": 2.8, "volume_Å3_per_atom": 18.97, "magnetic_order": "ferromagnetic", "kind_of_order_is_decided_in_this_method": false, "net_moment_μB_per_formula_unit": 1.0, "dimensions_of_bonding": 1, "is_polar": false, "nearest_neighbours_Å": {"V–F": 1.89, "V–Cl": 2.15}, "neighbours": {"V": "4 F (2 at 1.89 and 2 at 2.04 Å) and 2 Cl at 2.15 Å [VF₄Cl₂ octahedron, angles 73 to 101°]", "Cl": "1 V at 2.15 Å", "F": "2 V at 1.89 and 2.04 Å (107° apart)"}, "shortest_distances_of_other_pairs_Å": {"V–V": 3.15}, "lowest_mixture_of_other_formulas": [{"formula": "VF3", "space_group": "R-3c", "share_of_atoms": 0.533, "formation_energy_eV_per_atom": -3.189}, {"formula": "V2Cl9", "space_group": "P6_3/mcm", "share_of_atoms": 0.367, "formation_energy_eV_per_atom": -1.113, "structure_is_from": "our own calculations"}, {"formula": "Cl2", "share_of_atoms": 0.1}], "energy_above_that_mixture_meV_per_atom": 33}, "structure": {"cell": {"a": 5.316, "b": 7.461, "c": 4.844, "beta": 99.19}, "sites": [["V", "2e", 0, 0.1352, 0.25], ["Cl", "4g", 0.2615, 0.3267, 0.4678], ["F", "4g", 0.1896, 0.0717, 0.9664]], "relaxed_in": "r²SCAN+U+rVV10 (U = 1 eV on V)", "before_relaxation": {"source": "a calculated one, made by putting other elements into a structure from the Materials Project or the Crystallography Open Database and relaxing it with the learned potential PET-OMat", "space_group": "P2/c", "cell": {"a": 6.293, "b": 7.608, "c": 5.191, "beta": 102.76}, "sites": [["V", "2e", 0, 0.1233, 0.25], ["Cl", "4g", 0.2504, 0.3061, 0.4462], ["F", "4g", 0.154, 0.082, 0.9655]]}}, "notes_on_the_results": {"notes": ["Through its 2 Cl and 4 F, V shares edges with 2 V.", "The strongest bonds, judged by their lengths, form chains, and the shortest contact between those is Cl–Cl at 3.42 Å.", "The magnetic order is undecided, since the lowest states are too close to rank with confidence.", "The gap depends on the order: in r²SCAN+U+rVV10 and on the same k-points, another state, with opposed spins and no net moment, has a gap that is 0.07 eV wider.", "Occupations of the d shells' natural orbitals, out of 1 for each spin, with U = 1 eV on V: V, majority 0.98, 0.37, 0.28, 0.25, 0.24 and minority 0.31, 0.24, 0.19, 0.18, 0.12.", "The electrons with a U may settle in several states, and this is the lowest that a search found in this cell.", "The band gap is direct, at a point near k = (0.55, 0.5, −0.41). Both edges of the gap belong to the majority spin. Here k is in the reciprocal axes of the conventional cell."]}, "run_times": {"relaxation_and_ground_state": ["r²SCAN+U+rVV10 single point, 10 runs (10 atoms): from 7 s (36 k-points, spin-polarised, light settings) to 25 s (64 k-points, spin-polarised, light settings) on 4 vCPUs, summing to 2.4 min.", "r²SCAN+U+rVV10 single point, 17 runs (spin-polarised): from 5 s (10 atoms, 80 k-points, light settings) to 46 s (10 atoms, 256 k-points) on 16 vCPUs, summing to 4.8 min.", "r²SCAN+U+rVV10 search for the lowest filling of the orbitals, 2 runs (10 atoms, 12 k-points, spin-polarised, light settings): 9 s to 1.9 min each on 4 vCPUs.", "r²SCAN+U+rVV10 relaxation, 6 runs (spin-polarised): from 11 s (10 atoms, 96 k-points, 2 steps) to 2.5 min (40 atoms, 56 k-points, 3 steps) on 16 vCPUs (Intel Xeon), summing to 4.2 min.", "r²SCAN+U+rVV10 single point with band energies, 3 runs (10 atoms, 224 k-points, spin-polarised): from 11 s (bands at 10 k-points) to 20 s (bands at 208 k-points) on 16 vCPUs (Intel Xeon), summing to 50 s.", "Together these used 2.9 vCPU-hours."]}}